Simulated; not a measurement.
{"formula": "CsLiNpO3", "space_group": "Cmcm", "property": "Bader charges", "method": {"name": "r²SCAN+U (U = 1 eV on Np), with Bader's analysis of the density", "program": "our DFT code", "known_error": "In our tests on over 100 crystals, our DFT code's and VASP's mean charges of an element differed by 0.01 e in the median, and by about 0.3 e at most, in perchlorates, where our DFT code's match a calculation with all the electrons."}, "notes": ["A Bader charge is not an oxidation state: in a salt it's usually smaller, and in an alloy it also counts how the atoms share the space.", "Our own script averages the atoms' charges, and gives any maximum of the density on a bond between two like atoms of a non-metal or metalloid to those atoms.", "The values leave out spin–orbit coupling.", "The remaining notes are on the crystal's structure and ground state.", "The ground state's moments on neptunium are the spins alone, without the orbital moments that spin–orbit coupling brings. The real moments on neptunium, and their order, may be quite different, or they may vanish.", "r²SCAN+U can choose the wrong magnetic order, or give one to a crystal that really has none."], "structure": {"cell": {"a": 3.576, "b": 13.108, "c": 8.978}, "sites": [["Cs", "4c", 0, 0.2667, 0.25], ["Li", "4c", 0, 0.5461, 0.25], ["Np", "4a", 0, 0, 0], ["O", "4c", 0, 0.9717, 0.25], ["O", "8f", 0, 0.3995, 0.5519]], "relaxed_in": "r²SCAN+U (U = 1 eV on Np)", "starting_structure": "a calculated one from the Alexandria database"}, "values": {"mean_charges_e": {"Cs": 0.83, "Li": 0.87, "Np": 2.42, "O": -1.38}, "mean_basin_volumes_Å3": {"Cs": 34.0, "Li": 2.9, "Np": 17.4, "O": 17.0}}, "ground_state": {"method": "r²SCAN+U", "program": "our DFT code", "energy_above_hull_meV_per_atom": 0, "magnetic_order": "antiferromagnetic"}, "run_times": {"this_property": ["Our DFT code, r²SCAN+U single point with Bader charges (12 atoms, 270 k-points, spin-polarised): 58 s on 16 vCPUs (Intel Xeon)."]}}